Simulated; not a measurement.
{"material": "monolayer MoTe₂ on Sb(01-12)", "family": "contacts to monolayer semiconductors", "design": {"channel": "MoTe2", "contact": "Sb", "face": "(01-12)"}, "system": "monolayer MoTe₂ on Sb(01-12)", "channel": "MoTe₂", "contact": "Sb", "contact_structure": "arsenic type", "contact_face": "(01-12)", "method": "One unstrained sheet on a slab of the contact, relaxed in r²SCAN+rVV10 by our DFT code, with 0.1 eV of Gaussian smearing, from a structure that the learned potential PET-MAD had chosen and relaxed. The free sheet's HSE06 band edges, with spin–orbit shifts from r²SCAN in VASP, are placed by the electrostatic potential at the sheet's innermost atoms. The values are the cells' weighted mean.", "check_against_measurements": {"summary": "Against published spectra of 18 monolayers on clean conductors (such as those of Bruix et al.), hole barriers were 0.20 eV off (root mean square, and 0.64 at worst), and the change from one channel to another 0.13 eV off, while three monolayer transistors' electron barriers (Xing et al. and Liu et al.) were 0.16 to 0.63 eV under the calculated ones. The change from one contact to another is much less sure: in those spectra it was 0.23 eV off, no better than predicting no change (0.20), and in devices, mostly of thicker flakes that were calculated as one sheet, it was 0.34 eV off against 0.42, a gain that rests on one laboratory's series, with only 5 of 14 large calculated changes measured at half their size or more. One more measured contact gave no result, as its relaxation didn't settle. A later comparison, with one spectrum each of MoSSe, WSSe, PtTe₂, phosphorene, arsenene and PbI₂ (such as that of Sakano et al.), was worse: their hole barriers were 0.38 eV off (0.73 for phosphorene), and a change of channel 0.41 eV, against 0.73 for predicting none. Beyond those, only the dichalcogenides of Mo and W, PtSe₂, InSe and GaSe were compared. The other properties, the metallic compounds and most of the other contacts weren't.", "properties": {"electron barrier": {"bar": "missed, with an error of 0.23 eV in a change of contact in spectra, against 0.20 for predicting no change, though it met the bar in devices and, over all the spectra, for a change of channel", "least_change_taken_as_resolved": "0.45 eV"}, "hole barrier": {"bar": "missed, with an error of 0.23 eV in a change of contact in spectra, against 0.20 for predicting no change, though it met the bar in devices and, over all the spectra, for a change of channel", "least_change_taken_as_resolved": "0.45 eV"}}, "failed": {"a barrier's change between two contacts, against spectra": "an error in a change of 0.23 eV, against a bar of 0.40 and 0.20 for predicting no change, though it beat that against devices"}}, "limits": "This is an ideal, clean and static contact to an undoped sheet, unlike a metal that is evaporated straight onto one. The free sheet's edges are moved rigidly, which leaves out the contact's screening of the gap and the mixing of their states. Barriers read from transistors can be far lower. Only pure Fe, Co and Ni have spin, and no charge density wave is looked for, though a contact's free top layer can relax into one. The sheet can shift one thin slab's work function by up to about 0.3 eV.", "definitions": "The electron barrier is the sheet's conduction edge less the Fermi level, and the hole barrier the Fermi level less its valence edge. The spacing is between the two facing planes of atoms. The work of separation parts the two without letting either relax.", "free_sheet": {"structure": "2H", "lattice_A": [3.539, 3.539], "ionisation_energy_eV": 5.079, "electron_affinity_eV": 3.703}, "values": {"electron_barrier_eV": 0.603, "hole_barrier_eV": 0.773, "work_function_of_slab_underside_eV": 4.249, "vacuum_level_change_on_adding_sheet_eV": 0.059, "rigid_work_of_separation_J_per_m2": 0.387, "spacing_between_outer_planes_A": 3.464}, "cells": [{"contact_thickness": "8 planes", "contact_strains": [0.0282, -0.0317], "area_A2": 97.61, "weight": 0.5, "values": {"electron_barrier_eV": 0.487, "hole_barrier_eV": 0.888, "work_function_of_slab_underside_eV": 4.135, "vacuum_level_change_on_adding_sheet_eV": 0.057, "rigid_work_of_separation_J_per_m2": 0.37, "spacing_between_outer_planes_A": 3.442}, "largest_force_eV_per_A": 0.012, "structure_from_learned_potential": {"cell_A": [[-0.0, 6.129, 0.0], [-15.925, -3.065, 0.0], [0.0, 0.0, 30.241]], "symbols": ["Mo", "Te", "Te", "Mo", "Te", "Te", "Mo", "Te", "Te", "Mo", "Te", "Te", "Mo", "Te", "Te", "Mo", "Te", "Te", "Mo", "Te", "Te", "Mo", "Te", "Te", "Mo", "Te", "Te", "Sb", "Sb", "Sb", "Sb", "Sb", "Sb", "Sb", "Sb", "Sb", "Sb", "Sb", "Sb", "Sb", "Sb", "Sb", "Sb", "Sb", "Sb", "Sb", "Sb", "Sb", "Sb", "Sb", "Sb", "Sb", "Sb", "Sb", "Sb", "Sb", "Sb", "Sb", "Sb", "Sb", "Sb", "Sb", "Sb", "Sb", "Sb", "Sb", "Sb"], "positions_A": [[-20.269, 2.837, 21.447], [-20.274, 4.876, 23.238], [-20.28, 4.88, 19.642], [-16.733, 2.836, 21.446], [-16.736, 4.877, 23.237], [-16.741, 4.877, 19.642], [-18.507, 5.901, 21.446], [-18.5, 7.941, 23.238], [-18.497, 7.944, 19.64], [-13.195, 2.831, 21.448], [-13.196, 4.876, 23.235], [-13.2, 4.876, 19.651], [-14.971, 5.901, 21.446], [-14.964, 7.94, 23.239], [-14.96, 7.942, 19.641], [-9.658, 2.833, 21.448], [-9.656, 4.877, 23.237], [-9.652, 4.876, 19.648], [-11.426, 5.904, 21.446], [-11.425, 7.94, 23.24], [-11.426, 7.946, 19.639], [-6.122, 2.832, 21.448], [-6.116, 4.876, 23.236], [-6.111, 4.878, 19.649], [-7.887, 5.903, 21.447], [-7.888, 7.941, 23.241], [-7.89, 7.942, 19.64], [-3.293, 3.22, 16.109], [-0.113, 0.154, 16.111], [-9.665, 3.219, 16.109], [-6.482, 0.154, 16.109], [-12.852, 0.157, 16.107], [-9.933, 0.321, 16.101], [-6.746, 3.379, 16.099], [-0.376, 3.384, 16.101], [-13.118, 3.382, 16.096], [-3.563, 0.319, 16.102], [-0.14, 3.199, 13.236], [-12.88, 3.199, 13.236], [-6.51, 3.199, 13.236], [-3.325, 0.135, 13.236], [-9.695, 0.135, 13.236], [-6.732, 0.348, 13.236], [-3.547, 3.413, 13.236], [-13.102, 0.348, 13.236], [-9.917, 3.413, 13.236], [-0.362, 0.348, 13.236], [-13.02, 0.269, 9.86], [-9.835, 3.334, 9.86], [-3.465, 3.334, 9.86], [-0.28, 0.269, 9.86], [-6.65, 0.269, 9.86], [-3.687, 0.483, 9.856], [-0.502, 3.548, 9.856], [-10.057, 0.483, 9.856], [-6.872, 3.548, 9.856], [-13.242, 3.548, 9.856], [-9.975, 0.404, 7.001], [-6.79, 3.469, 7.001], [-0.42, 3.469, 7.001], [-13.16, 3.469, 7.001], [-3.605, 0.404, 7.001], [-0.642, 0.618, 7.0], [-13.382, 0.618, 7.0], [-7.012, 0.618, 7.0], [-3.827, 3.682, 7.0], [-10.197, 3.682, 7.0]]}, "structure_after_dft": {"cell_A": [[-0.0, 6.129, 0.0], [-15.925, -3.065, 0.0], [0.0, 0.0, 30.241]], "symbols": ["Mo", "Te", "Te", "Mo", "Te", "Te", "Mo", "Te", "Te", "Mo", "Te", "Te", "Mo", "Te", "Te", "Mo", "Te", "Te", "Mo", "Te", "Te", "Mo", "Te", "Te", "Mo", "Te", "Te", "Sb", "Sb", "Sb", "Sb", "Sb", "Sb", "Sb", "Sb", "Sb", "Sb", "Sb", "Sb", "Sb", "Sb", "Sb", "Sb", "Sb", "Sb", "Sb", "Sb", "Sb", "Sb", "Sb", "Sb", "Sb", "Sb", "Sb", "Sb", "Sb", "Sb", "Sb", "Sb", "Sb", "Sb", "Sb", "Sb", "Sb", "Sb", "Sb", "Sb"], "positions_A": [[-20.268, 2.823, 21.47], [-20.273, 4.866, 23.264], [-20.286, 4.862, 19.673], [-16.73, 2.828, 21.461], [-16.743, 4.868, 23.258], [-16.741, 4.877, 19.665], [-18.512, 5.894, 21.46], [-18.498, 7.933, 23.258], [-18.498, 7.942, 19.662], [-13.193, 2.815, 21.476], [-13.196, 4.867, 23.26], [-13.203, 4.854, 19.686], [-14.972, 5.889, 21.47], [-14.969, 7.93, 23.265], [-14.958, 7.927, 19.672], [-9.66, 2.826, 21.46], [-9.658, 4.869, 23.254], [-9.656, 4.879, 19.667], [-11.428, 5.895, 21.463], [-11.421, 7.931, 23.264], [-11.43, 7.937, 19.661], [-6.125, 2.817, 21.476], [-6.118, 4.867, 23.262], [-6.112, 4.855, 19.684], [-7.885, 5.894, 21.464], [-7.897, 7.931, 23.263], [-7.89, 7.935, 19.664], [-3.296, 3.234, 16.231], [-0.117, 0.167, 16.229], [-9.671, 3.225, 16.232], [-6.483, 0.179, 16.226], [-12.849, 0.181, 16.227], [-9.957, 0.351, 15.949], [-6.779, 3.428, 15.944], [-0.407, 3.42, 15.947], [-13.146, 3.429, 15.944], [-3.587, 0.357, 15.947], [-0.14, 3.199, 13.089], [-12.88, 3.199, 13.089], [-6.51, 3.199, 13.089], [-3.325, 0.135, 13.089], [-9.695, 0.135, 13.089], [-6.732, 0.348, 13.35], [-3.547, 3.413, 13.35], [-13.102, 0.348, 13.35], [-9.917, 3.413, 13.35], [-0.362, 0.348, 13.35], [-13.02, 0.269, 9.998], [-9.835, 3.334, 9.998], [-3.465, 3.334, 9.998], [-0.28, 0.269, 9.998], [-6.65, 0.269, 9.998], [-3.687, 0.483, 9.689], [-0.502, 3.548, 9.689], [-10.057, 0.483, 9.689], [-6.872, 3.548, 9.689], [-13.242, 3.548, 9.689], [-9.975, 0.404, 6.806], [-6.79, 3.469, 6.806], [-0.42, 3.469, 6.806], [-13.16, 3.469, 6.806], [-3.605, 0.404, 6.806], [-0.642, 0.618, 7.146], [-13.382, 0.618, 7.146], [-7.012, 0.618, 7.146], [-3.827, 3.682, 7.146], [-10.197, 3.682, 7.146]]}}, {"contact_thickness": "10 planes", "contact_strains": [0.0282, -0.0317], "area_A2": 97.61, "weight": 0.5, "values": {"electron_barrier_eV": 0.718, "hole_barrier_eV": 0.658, "work_function_of_slab_underside_eV": 4.362, "vacuum_level_change_on_adding_sheet_eV": 0.061, "rigid_work_of_separation_J_per_m2": 0.404, "spacing_between_outer_planes_A": 3.486}, "largest_force_eV_per_A": 0.027, "structure_from_learned_potential": {"cell_A": [[-0.0, 6.129, 0.0], [-15.925, -3.065, 0.0], [0.0, 0.0, 33.317]], "symbols": ["Mo", "Te", "Te", "Mo", "Te", "Te", "Mo", "Te", "Te", "Mo", "Te", "Te", "Mo", "Te", "Te", "Mo", "Te", "Te", "Mo", "Te", "Te", "Mo", "Te", "Te", "Mo", "Te", "Te", "Sb", "Sb", "Sb", "Sb", "Sb", "Sb", "Sb", "Sb", "Sb", "Sb", "Sb", "Sb", "Sb", "Sb", "Sb", "Sb", "Sb", "Sb", "Sb", "Sb", "Sb", "Sb", "Sb", "Sb", "Sb", "Sb", "Sb", "Sb", "Sb", "Sb", "Sb", "Sb", "Sb", "Sb", "Sb", "Sb", "Sb", "Sb", "Sb", "Sb", "Sb", "Sb", "Sb", "Sb", "Sb", "Sb", "Sb", "Sb", "Sb", "Sb"], "positions_A": [[-29.068, -0.262, 24.527], [-29.068, 1.786, 26.312], [-29.072, 1.784, 22.729], [-25.53, -0.258, 24.523], [-25.527, 1.786, 26.312], [-25.524, 1.786, 22.721], [-27.297, 2.813, 24.521], [-27.297, 4.848, 26.317], [-27.3, 4.857, 22.715], [-21.996, -0.26, 24.525], [-21.988, 1.785, 26.313], [-21.982, 1.785, 22.725], [-23.758, 2.812, 24.521], [-23.761, 4.848, 26.317], [-23.763, 4.85, 22.714], [-18.456, -0.253, 24.521], [-18.448, 1.785, 26.314], [-18.446, 1.79, 22.714], [-20.216, 2.809, 24.523], [-20.221, 4.849, 26.315], [-20.229, 4.854, 22.719], [-14.919, -0.254, 24.523], [-14.913, 1.783, 26.316], [-14.908, 1.785, 22.718], [-16.68, 2.808, 24.521], [-16.685, 4.85, 26.313], [-16.69, 4.852, 22.718], [-3.275, 3.229, 19.229], [-0.093, 0.163, 19.228], [-9.647, 3.222, 19.223], [-6.458, 0.172, 19.23], [-12.827, 0.173, 19.229], [-9.94, 0.328, 19.178], [-6.76, 3.386, 19.169], [-0.389, 3.392, 19.176], [-13.128, 3.384, 19.16], [-3.569, 0.325, 19.173], [-0.14, 3.199, 16.246], [-12.88, 3.199, 16.246], [-6.51, 3.199, 16.246], [-3.325, 0.135, 16.246], [-9.695, 0.135, 16.246], [-6.732, 0.348, 16.262], [-3.547, 3.413, 16.262], [-13.102, 0.348, 16.262], [-9.917, 3.413, 16.262], [-0.362, 0.348, 16.262], [-13.02, 0.269, 13.145], [-9.835, 3.334, 13.145], [-3.465, 3.334, 13.145], [-0.28, 0.269, 13.145], [-6.65, 0.269, 13.145], [-3.687, 0.483, 13.089], [-0.502, 3.548, 13.089], [-10.057, 0.483, 13.089], [-6.872, 3.548, 13.089], [-13.242, 3.548, 13.089], [-9.975, 0.404, 9.95], [-6.79, 3.469, 9.95], [-0.42, 3.469, 9.95], [-13.16, 3.469, 9.95], [-3.605, 0.404, 9.95], [-0.642, 0.618, 9.955], [-13.382, 0.618, 9.955], [-7.012, 0.618, 9.955], [-3.827, 3.682, 9.955], [-10.197, 3.682, 9.955], [-6.93, 0.539, 7.037], [-3.745, 3.603, 7.037], [-13.299, 0.539, 7.037], [-10.114, 3.603, 7.037], [-0.56, 0.539, 7.037], [-13.522, -2.312, 7.0], [-10.337, 0.752, 7.0], [-3.967, 0.752, 7.0], [-0.782, 3.817, 7.0], [-7.152, 3.817, 7.0]]}, "structure_after_dft": {"cell_A": [[-0.0, 6.129, 0.0], [-15.925, -3.065, 0.0], [0.0, 0.0, 33.317]], "symbols": ["Mo", "Te", "Te", "Mo", "Te", "Te", "Mo", "Te", "Te", "Mo", "Te", "Te", "Mo", "Te", "Te", "Mo", "Te", "Te", "Mo", "Te", "Te", "Mo", "Te", "Te", "Mo", "Te", "Te", "Sb", "Sb", "Sb", "Sb", "Sb", "Sb", "Sb", "Sb", "Sb", "Sb", "Sb", "Sb", "Sb", "Sb", "Sb", "Sb", "Sb", "Sb", "Sb", "Sb", "Sb", "Sb", "Sb", "Sb", "Sb", "Sb", "Sb", "Sb", "Sb", "Sb", "Sb", "Sb", "Sb", "Sb", "Sb", "Sb", "Sb", "Sb", "Sb", "Sb", "Sb", "Sb", "Sb", "Sb", "Sb", "Sb", "Sb", "Sb", "Sb", "Sb"], "positions_A": [[-29.065, -0.268, 24.505], [-29.068, 1.782, 26.292], [-29.073, 1.778, 22.718], [-25.533, -0.266, 24.495], [-25.529, 1.78, 26.288], [-25.527, 1.78, 22.7], [-27.298, 2.808, 24.496], [-27.296, 4.844, 26.297], [-27.302, 4.849, 22.694], [-21.998, -0.266, 24.504], [-21.988, 1.781, 26.293], [-21.981, 1.778, 22.715], [-23.757, 2.804, 24.496], [-23.766, 4.842, 26.295], [-23.764, 4.844, 22.695], [-18.458, -0.26, 24.495], [-18.446, 1.779, 26.293], [-18.445, 1.783, 22.695], [-20.212, 2.804, 24.501], [-20.223, 4.846, 26.295], [-20.233, 4.846, 22.707], [-14.92, -0.262, 24.499], [-14.913, 1.778, 26.296], [-14.906, 1.779, 22.702], [-16.678, 2.8, 24.496], [-16.689, 4.843, 26.29], [-16.69, 4.844, 22.699], [-3.279, 3.212, 19.22], [-0.098, 0.152, 19.217], [-9.654, 3.212, 19.219], [-6.466, 0.148, 19.214], [-12.832, 0.146, 19.215], [-9.938, 0.346, 19.162], [-6.762, 3.41, 19.153], [-0.388, 3.414, 19.162], [-13.127, 3.409, 19.149], [-3.569, 0.343, 19.156], [-0.14, 3.199, 16.259], [-12.88, 3.199, 16.259], [-6.51, 3.199, 16.259], [-3.325, 0.135, 16.259], [-9.695, 0.135, 16.259], [-6.732, 0.348, 16.279], [-3.547, 3.413, 16.279], [-13.102, 0.348, 16.279], [-9.917, 3.413, 16.279], [-0.362, 0.348, 16.279], [-13.02, 0.269, 13.148], [-9.835, 3.334, 13.148], [-3.465, 3.334, 13.148], [-0.28, 0.269, 13.148], [-6.65, 0.269, 13.148], [-3.687, 0.483, 13.06], [-0.502, 3.548, 13.06], [-10.057, 0.483, 13.06], [-6.872, 3.548, 13.06], [-13.242, 3.548, 13.06], [-9.975, 0.404, 9.961], [-6.79, 3.469, 9.961], [-0.42, 3.469, 9.961], [-13.16, 3.469, 9.961], [-3.605, 0.404, 9.961], [-0.642, 0.618, 9.989], [-13.382, 0.618, 9.989], [-7.012, 0.618, 9.989], [-3.827, 3.682, 9.989], [-10.197, 3.682, 9.989], [-6.93, 0.539, 7.085], [-3.745, 3.603, 7.085], [-13.299, 0.539, 7.085], [-10.114, 3.603, 7.085], [-0.56, 0.539, 7.085], [-13.522, -2.312, 7.014], [-10.337, 0.752, 7.014], [-3.967, 0.752, 7.014], [-0.782, 3.817, 7.014], [-7.152, 3.817, 7.014]]}}], "run_times": ["starting structure from the learned potential PET-MAD, 2 runs (67 to 77 atoms): 30 to 33 s each on 16 vCPUs (Intel Xeon).", "r²SCAN+rVV10 relaxation in our DFT code, 2 runs (67 to 77 atoms): 1,335 to 1,839 s each on 16 vCPUs (AMD EPYC).", "r²SCAN+rVV10 single point in our DFT code (67 atoms): 316 s on 16 vCPUs (AMD EPYC).", "r²SCAN+rVV10 single points on the whole and its two parts in our DFT code, 2 runs (67 to 77 atoms): 226 to 271 s each on 16 vCPUs (AMD EPYC).", "r²SCAN+rVV10 single point in our DFT code (77 atoms): 281 s on 60 vCPUs (AMD EPYC)."]}